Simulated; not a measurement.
{"step": "HCOOH* → HCO* + OH*", "covered_by": "(MeCp)*, 3 in the cell, or 1.6 a nm²", "abbreviations": {"MeCp": "methylcyclopentadienyl, C6H7"}, "face": "Ir(211)", "about": "Part of a network of reactions for the thermal atomic layer deposition of Ir on itself. The slab was cut from the crystal at rev-vdW-DF2's lattice (a = 3.859 Å), and is 8.5 Å thick, with its lowest 50% of atoms held. It has (111) terraces three atoms wide, between (100) steps. In rev-vdW-DF2's tests of this slab with Cl, CO and an adatom, a finer k-mesh than the energies' moved an energy of adsorption by up to 0.008 eV (0.4%), a wider cell (where the site was the same) by 0.009 eV (0.5%), and more held layers by 0.02 eV (1.2%), where the percentages are of those energies' mean size.", "method": "Plane-wave PAW DFT in our DFT code. rev-vdW-DF2 made the structures and vibrations, from starts that learned potentials proposed, and r²SCAN+rVV10, optB88-vdW and RPBE are single points on those structures. optB88-vdW is close kin to rev-vdW-DF2, so their agreement shows little. RPBE has no dispersion, so it binds large fragments too weakly, to the slab and to each other. A star marks what is adsorbed. Energies are electronic, with no zero-point energy unless they say so. PET-MAD ran with D3 dispersion. The slab is Ir120, with its lowest 60 atoms held, in a cell of 1.82 nm² by 25 Å, with a dipole correction. Its k-mesh is 2×2 shifted for structures and 2×2 shifted for energies, which are extrapolated from a Gaussian smearing of 0.2 eV. Each energy had a search for lower electronic states. rev-vdW-DF2's also tested for a magnet, and the other methods have spin only where it found one. In a bond or a structure the slab's atoms are marked (s) and the layer's (l), and z is from the slab's highest atom under the layer alone. Atoms count as bonded within 1.22 times the sum of their covalent radii plus 0.1 Å, and hollows of different stacking aren't told apart. Wavenumbers are with the slab held still, so by the reduced mass the stretch of a bond to one of its atoms is too low, by up to about half where that atom is much the lighter. The layer is held still too, so the stretch of a heavy atom's bond to one of its light atoms can be several times too low. The layer's copies are spectators, and whatever the equation names is added to them. Every structure has that same count, which stay whole on the slab but are arranged anew, and its energy is taken against the layer alone, as its own search arranged it, which needn't be the lowest way. What is added can squeeze the spectators into the rest of a small cell, which can cost more than on a wide face at this coverage. Only a metal atom that is added, bare or in a complex, may bond to spectators, and not if one of its ligands is their like. Any other bond to one counts as another species, and so as another step. Whether such a layer would form, or last at a process's temperature, isn't tested here. Each reactant and product is at its lowest found, in a cell of its own with the whole layer.", "the_layer_alone_in_rev-vdW-DF2": {"copies_by_their_bonds": {"C to 1 Ir (×5)": 2, "C to 1 Ir (×4)": 1}}, "search": "The learned potential PET-MAD began 18 scans and 40 guesses with the bonds half made, tried tops in 64 further arrangements of the spectators, and refined the lowest. DFT tried 3 of its lowest paths, and a lower one may exist. Moves between sites, of the spectators too, are taken to be faster than the step.", "known_errors": ["Against 15 barriers of small molecules on Ru, Rh, Ir and NiAl, derived from measurements (three are those of functionals that match molecular beams, one of them RPBE), the mean absolute error was 0.41 eV (46% of the mean size) in rev-vdW-DF2, 0.50 (55%) in r²SCAN+rVV10, 0.35 (39%) in optB88-vdW and 0.16 (18%) in RPBE. On average rev-vdW-DF2 put the 7 from the gas 0.56 eV (77%) too low, the 5 splittings on the surface 0.29 eV (31%) too low and the 3 recombinations 0.28 eV (22%) too high. In rev-vdW-DF2, 29 differences between them of over 0.2 eV (0.87 on average) were 58% off, and 86% had the right sign. So rev-vdW-DF2 missed our pass mark (0.2 eV and 25%, with differences under 50% off and 85% right in sign). RPBE met it. Trends between faces are barely tested. No measured case had a halogen, a precursor or a large ligand, or was on Mo or a silicide.", "That check is of clean faces. Among spectators only two values were checked, water's binding among O on Ru and CO's barrier to burning among O on Rh (with 0.44 of a layer, against the measured 0.5), and the mean absolute error was 0.18 eV (20% of the mean size) in rev-vdW-DF2, 0.33 (37%) in r²SCAN+rVV10, 0.18 (21%) in optB88-vdW and 0.27 (30%) in RPBE. These are too few for a pass.", "A lower arrangement may exist. A fragment that is no step's reactant has seldom had such a start.", "Of 161 random states and tops on covered faces, a search twice as long from another seed found one lower by over 0.1 eV for 29 (18%), by 1.12 eV at most, and only a higher one for 25. It found one for 1 of the 2 that had none.", "In 14 random cases with no spin in the narrower cells, VASP's r²SCAN+rVV10 gave the saddles' heights over their two ends within 0.008 eV of this program's on average (1.0% of their mean size), and 0.04 eV at worst."], "outcome": "The top is a saddle that was converged on DFT's forces, with a negative curvature along its mode. DFT relaxations from its two sides gave the structures before and after it. Those could stop at 0.05 eV/Å, so either may be a shelf and no true minimum.", "top_above_the_reactants_eV": {"covered": {"rev-vdW-DF2": 0.45, "r²SCAN+rVV10": 0.42, "optB88-vdW": 0.45, "RPBE": 0.53, "range": "0.11 eV, 24% of their mean size (0.03 eV without RPBE)"}, "clean": {"rev-vdW-DF2": 0.48, "r²SCAN+rVV10": 0.46, "optB88-vdW": 0.47, "RPBE": 0.7}}, "top_above_the_free_molecule_eV": {"covered": {"rev-vdW-DF2": -0.63, "r²SCAN+rVV10": -0.9, "optB88-vdW": -0.67, "RPBE": 0.22, "range": "1.12 eV, 185% of their mean size (0.27 eV without RPBE)", "signs": "differ, but only by RPBE's"}, "clean": {"rev-vdW-DF2": -0.63, "r²SCAN+rVV10": -0.89, "optB88-vdW": -0.65, "RPBE": 0.23}}, "top_above_the_products_eV": {"covered": {"rev-vdW-DF2": 1.31, "r²SCAN+rVV10": 1.41, "optB88-vdW": 1.3, "RPBE": 1.34, "range": "0.11 eV, 8% of their mean size (0.11 eV without RPBE)"}, "clean": {"rev-vdW-DF2": 1.37, "r²SCAN+rVV10": 1.49, "optB88-vdW": 1.36, "RPBE": 1.48}}, "reaction_energy_eV": {"covered": {"rev-vdW-DF2": -0.86, "r²SCAN+rVV10": -0.99, "optB88-vdW": -0.85, "RPBE": -0.81, "range": "0.18 eV, 21% of their mean size (0.14 eV without RPBE)", "signs": "agree"}, "clean": {"rev-vdW-DF2": -0.89, "r²SCAN+rVV10": -1.03, "optB88-vdW": -0.88, "RPBE": -0.78}}, "rise_of_the_top_from_the_clean_face_eV": {"rev-vdW-DF2": 0.0, "r²SCAN+rVV10": -0.01, "optB88-vdW": -0.02, "RPBE": -0.01, "range": "0.02 eV, of values near zero (0.02 eV without RPBE)", "signs": "too near zero to tell"}, "rates": {"about": "By transition-state theory, at kT/h over the highest in free energy of the top and the two sides, with no tunnelling, diffusion or count of equivalent paths. Where two fragments meet, a constant is per site, and is to be multiplied by both coverages. The adsorbate's atoms vibrate harmonically on a rigid slab, with imaginary modes and those under 50 cm⁻¹ raised to that, which understates the entropy of what is loosely bound. They leave out the layer's own vibrations and the entropy of its arrangements.", "°C": [200, 300, 400], "forward": {"rev-vdW-DF2_zero_point_change_to_the_top_eV": -0.04, "rev-vdW-DF2_prefactor_over_the_top_at_300_°C_per_s": "4.9e+11", "log10_rate_constant_per_s": {"rev-vdW-DF2": [7.3, 8.0, 8.6], "r²SCAN+rVV10": [7.6, 8.4, 8.9], "optB88-vdW": [7.3, 8.1, 8.6], "RPBE": [6.4, 7.3, 8.0], "range": [1.2, 1.1, 0.9], "range_without_RPBE": [0.3, 0.4, 0.3]}}, "backward": {"rev-vdW-DF2_zero_point_change_to_the_top_eV": 0.01, "rev-vdW-DF2_prefactor_over_the_top_at_300_°C_per_s": "1.4e+12", "log10_rate_constant_per_s": {"rev-vdW-DF2": [-1.9, 0.5, 2.2], "r²SCAN+rVV10": [-2.9, -0.3, 1.5], "optB88-vdW": [-1.8, 0.6, 2.3], "RPBE": [-2.3, 0.2, 2.0], "range": [1.1, 0.9, 0.8], "range_without_RPBE": [1.1, 0.9, 0.8]}}, "from_the_gas": {"about": "Of an ideal gas that is trapped at every collision, and then either leaves or takes this step, on 15 sites a nm². It assumes a free way to where the path begins, which may be a ready hole in the layer, so the real chance may be orders of magnitude lower.", "collisions_per_site_and_s_at_10_Pa": [12000.0, 11000.0, 10000.0], "log10_chance_per_collision_if_the_way_in_is_free": {"rev-vdW-DF2": [0.0, -0.1, -0.3], "r²SCAN+rVV10": [0.0, 0.0, 0.0], "optB88-vdW": [0.0, 0.0, -0.2], "RPBE": [-7.2, -6.8, -6.4], "range": [7.2, 6.8, 6.4], "range_without_RPBE": [0.0, 0.1, 0.3]}}}, "in_rev-vdW-DF2": {"apart": {"HCOOH*": "O to 1 Ir", "HCO*": "C to 1 Ir; O to 1 Ir", "OH*": "O to 2 Ir"}, "along_the_path": {"before": {"eV_against_the_top_on_the_structures_mesh": -0.07, "parting_C2–O4_Å": 1.52, "bonded": "O to 1 Ir (×2); C to 1 Ir"}, "top": {"eV_against_the_top_on_the_structures_mesh": 0.0, "parting_C2–O4_Å": 1.83, "bonded": "O to 1 Ir (×2); C to 1 Ir"}, "after": {"eV_against_the_top_on_the_structures_mesh": -0.41, "parting_C2–O4_Å": 3.13, "bonded": "O to 1 Ir (×2); C to 1 Ir"}}, "at_the_top": {"bonds_to_the_slab_Å": {"O1–Ir(s)": [2.09], "C2–Ir(s)": [2.05], "O4–Ir(s)": [2.14]}, "own_bonds_Å": {"O1–C2": 1.3, "C2–H3": 1.1, "O4–H5": 0.98}, "bader_charge_e": -0.65, "bader_charges_e": {"O1": -1.04, "C2": 0.73, "H3": 0.05, "O4": -0.92, "H5": 0.53}, "work_function_eV": {"the_layer_alone": 4.12, "with_it": 4.09}, "wavenumbers_cm-1": "275i 131 188 221 376 391 438 581 733 855 975 1192 1207 2911 3532", "to_the_nearest_spectators_Å": ["O1–H(l) 2.66", "O4–H(l) 2.76", "H5–H(l) 3.17"], "structure_Å": "O1 0.00 0.00 1.91; C2 -0.20 -1.27 1.73; H3 -0.23 -1.89 2.65; O4 -2.00 -1.33 1.35; H5 -2.26 -2.28 1.43; Ir(s) 0.13 0.68 -0.06; Ir(s) 0.59 -2.01 -0.01; Ir(s) -1.80 -1.11 -0.77; H(l) 0.91 2.37 2.71; H(l) -4.43 -0.12 1.84; H(l) -5.06 -3.20 2.60"}}, "notes": ["Some of the clean face's values are from a cell of another width."], "doubts": ["The barrier to getting through the layer from the gas has no estimate here, and may be what limits this step."], "run_times": ["a search for a fragment's layers with the learned potential PET-MAD (224 atoms): 5,634 s on 16 vCPUs (AMD EPYC).", "anneals by molecular dynamics, and relaxations with a learned potential, and not DFT (159 atoms): 67 s on one shared H100.", "relaxations with a learned potential, and not DFT (159 atoms): 1 s on one shared H100.", "rev-vdW-DF2 relaxation of a slab in our DFT code, 4 runs (159 atoms): 487 to 920 s each on 16 vCPUs (AMD EPYC).", "rev-vdW-DF2 single point on a slab in our DFT code, with a search for lower electronic states, 4 runs (159 to 164 atoms): 77 to 511 s each on 16 vCPUs (AMD EPYC).", "a search for a fragment's poses with the learned potential PET-MAD (125 atoms): 1,403 s on 16 vCPUs (Intel Xeon).", "a search for a step's saddles with the learned potential PET-MAD, 2 runs (125 to 164 atoms): 869 to 1,995 s each on 16 vCPUs (AMD EPYC, Intel Xeon).", "a search for a fragment's poses among spectators with the learned potential PET-MAD (164 atoms): 547 s on 16 vCPUs (AMD EPYC).", "rev-vdW-DF2 search for a saddle and its ends in our DFT code, with the learned potential PET-MAD choosing the steps (164 atoms): 2,955 s on 16 vCPUs (Intel Xeon).", "r²SCAN+rVV10 single point on a slab in our DFT code, with a search for lower electronic states, 2 runs (159 to 164 atoms): 339 to 491 s each on 16 vCPUs (AMD EPYC, Intel Xeon).", "optB88-vdW single point on a slab in our DFT code, with a search for lower electronic states, 2 runs (159 to 164 atoms): 210 to 316 s each on 16 vCPUs (Intel Xeon).", "RPBE single point on a slab in our DFT code, with a search for lower electronic states, 2 runs (159 to 164 atoms): 82 to 94 s each on 16 vCPUs (AMD EPYC).", "rev-vdW-DF2 force constants of an adsorbate by finite differences in our DFT code (164 atoms): 2,108 s on 16 vCPUs (Intel Xeon)."]}